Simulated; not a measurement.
{"formula": "Ti3V3Au2", "space_group": "Pmm2", "property": "Mössbauer parameters", "of": {"nucleus": "197Au"}, "method": {"name": "r²SCAN", "program": "dft", "known_error": "Those of linear gold(I) were 11 to 38% too small, and those of square-planar gold(III) up to 1.9 mm/s off, most of all where the measured one is near zero. These runs use the DFT code's usual PAW data, as the ground state did."}, "notes": ["The hyperfine field rests on the calculated magnetic order, leaves out its orbital and dipolar parts, which can be as large, and isn't given as a value. It has hardly been tested at this nucleus, and may be several times off.", "Spin–orbit coupling is left out, which can move the gradients at and beside Au. In our tests it moved some heavy elements' by next to nothing, and Bi's in Bi₂Se₃ by over half.", "The gradients are those of the magnetic state, whose order, uneven filling of the orbitals or slight distortion can give a site a gradient or an asymmetry that the structure's symmetry forbids.", "Where the asymmetry is near 1, the signs and Vzz's axis say little.", "The line was fitted to shifts from −1.47 to +2.45 mm/s, so one outside that range may be further off.", "The remaining notes are on the crystal's structure and ground state.", "r²SCAN can give a metal moments that are too large, or that the real one lacks, and can choose the wrong order.", "r²SCAN's large moments on V made several metals' volumes over 5% too large in our tests."], "caution": "The crystal's structure or ground state is in some doubt; see the notes after the results.", "structure": {"cell": {"a": 4.985, "b": 5.001, "c": 4.987}, "sites": [["Ti", "1a", 0, 0, 0], ["Ti", "2h", 0.5, 0.2492, 0.2608], ["V", "1a", 0, 0, 0.4992], ["V", "2f", 0.2494, 0.5, 0.7463], ["Au", "1b", 0, 0.5, 0.2493], ["Au", "1c", 0.5, 0, 0.7585]], "relaxed_in": "r²SCAN", "starting_structure": "a calculated one from the Open Quantum Materials Database"}, "values": {"sites": {"Au1": {"isomer_shift_mm_per_s": null, "quadrupole_splitting_mm_per_s": 0.25, "Vzz_1e21_V_per_m2": 2.12, "asymmetry": 0.89, "Vzz_axis": "at 59° to its shortest bond (to V)", "contact_hyperfine_field_T": null}, "Au2": {"isomer_shift_mm_per_s": null, "quadrupole_splitting_mm_per_s": -0.09, "Vzz_1e21_V_per_m2": -0.79, "asymmetry": 0.68, "Vzz_axis": "along a", "contact_hyperfine_field_T": null}}}, "ground_state": {"method": "r²SCAN", "program": "dft", "energy_above_hull_meV_per_atom": null, "magnetic_order": "ferrimagnetic", "kind_of_order_is_decided_in_this_method": false}, "notes_on_the_results": {"notes": ["The parameters are for atoms at rest. Velocities are for the γ ray of 77.3 keV. The splitting has the sign of eQVzz, for the ground level's tabulated quadrupole moment Q of +547 mb (Stone, IAEA, INDC(NDS)-0833, 2021). A site's number counts its element's sites in the structure's order.", "At Au1 the isomer shift comes out as +5.98 mm/s.", "At Au1 the calculation gives a contact hyperfine field of −10.6 T, counted as positive along the crystal's net spin moment.", "At Au2 the isomer shift comes out as +6.00 mm/s.", "At Au2 the calculation gives a contact hyperfine field of −10.9 T, counted as positive along the crystal's net spin moment.", "By Löwdin's projections in the DFT code, Au1's d orbitals hold 9.45 electrons, and dxy + dx²−y² − (dxz + dyz)/2 − dz² is +0.01, with z along the axis of Vzz; Au2's d orbitals hold 9.45 electrons, and dxy + dx²−y² − (dxz + dyz)/2 − dz² is +0.01, with z along the axis of Vzz. These counts move charge from anions to cations, so they compare only between sites with like neighbours, and to about 0.03 electron. A positive imbalance makes Vzz more positive, but uneven p orbitals, which aren't counted, often outweigh it.", "The isomer shift is against a source in Pt, from the density at the nucleus by a straight line that is fitted to the measured shifts of 12 sites. It misses those by nearly a fifth of their range, so the shift isn't given as a value.", "The remaining notes are on the crystal's structure and ground state.", "The magnetic order is undecided, since most of the net moment is that of V spins, alone or in chains or layers, on which the other spins' couplings largely cancel, and no order was obtained that differs only in that these alternate.", "We don't give the energy above the hull, which is in doubt."]}, "run_times": {"this_property": ["r²SCAN single point with electric field gradients (8 atoms, 3,168 k-points, spin-polarised): 2.7 min on 16 vCPUs (Intel Xeon).", "r²SCAN single point with electric field gradients on a coarser k-mesh as a check (8 atoms, 1,458 k-points, spin-polarised): 3.8 min on 16 vCPUs (Intel Xeon).", "r²SCAN single point (8 atoms, 686 k-points, spin-polarised): 3.3 min on 16 vCPUs (Intel Xeon).", "Together these used 2.6 vCPU-hours."]}}